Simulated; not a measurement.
{"formula": "GeS", "space_group": "Pnma", "property": "the electronic and static permittivities, Born charges and optical vibrations at Γ", "method": {"name": "the dielectric response, starting from the crystal as relaxed in r²SCAN+D3", "program": "our DFT code", "run_in": "r²SCAN+D3", "as_run": ["Our DFT code calculated the response to a field and the vibrations at Γ by perturbation theory in r²SCAN+D3, for the relaxed crystal. The k-mesh may be coarse for the vibrations. It wasn't refined further, since a small error in their forces would change the static permittivity by under 4%."], "by_quantity": ["birefringence: r²SCAN+D3, of the electrons alone, at long wavelengths; in size", "refractive index: r²SCAN+D3, of the electrons alone, at long wavelengths"], "in_general": "Perturbation theory gives the electronic permittivity and, except in most magnets, the Born charges. Where it can't take the ground state's functional, another stands in. Harmonic vibrations give the ions' part. Against measurements, r²SCAN's electronic permittivity was typically 5% off (HSE06's 2%), at worst 31% high or 66% low, and the top frequency 3%. Across 120 crystals, r²SCAN's static permittivity was typically 4% off below 20, and 21% above. Our DFT code gives the electrons' response and force constants. A repeat uses VASP. Our own scripts take slopes where runs give only forces or Berry phases, impose symmetry and sum rules, find the modes, and apply Gonze and Lee's formulas.", "caveats": ["In our tests r²SCAN's ε∞ was 7% above measurement in GaAs, but 29% in Cu₂O, whose band edge has d states."]}, "caution": "Some of these results are doubtful; see the notes after them.", "structure": {"cell": {"a": 10.697, "b": 3.598, "c": 4.487}, "sites": [["Ge", "4c", 0.1264, 0.25, 0.1361], ["S", "4c", 0.3463, 0.25, 0.9913]], "relaxed_in": "r²SCAN+D3", "starting_structure": "a measured one from the Crystallography Open Database"}, "values": {"electronic_permittivity": 9.96, "static_permittivity": 16.4, "refractive_index": 3.156, "birefringence": 0.105, "lowest_optical_vibration_at_Γ_in_cm⁻¹": 40, "highest_vibration_at_Γ_without_the_longitudinal_shift_in_cm⁻¹": 340, "highest_vibration_at_Γ_with_the_longitudinal_shift_in_cm⁻¹": 340}, "notes_on_the_results": {"notes": ["Our DFT code calculated the response to a field and the vibrations at Γ by perturbation theory in r²SCAN+D3, for the relaxed crystal. The k-mesh may be coarse for the vibrations. It wasn't refined further, since a small error in their forces would change the static permittivity by under 4%.", "Electronic permittivity ε∞, with the ions held: 9.84 along a, 10.35 along b and 9.69 along c, with a mean of 9.96. Well below the gap and above the vibrations, the mean gives a refractive index of 3.156, and the birefringence is 0.105. Light that passes straight through the layers has indices of 3.112 and 3.218, which differ by 0.105. In r²SCAN+D3, whose gaps are usually too narrow, the least direct gap is only 1.36 eV, so the index and the figures that follow from it may be too large. In our tests r²SCAN's ε∞ was 7% above measurement in GaAs, but 29% in Cu₂O, whose band edge has d states.", "Born charges in e, as means over directions: Ge +2.59 (principal values +2.12, +2.80 and +2.85), S −2.59 (principal values −3.38, −2.85 and −1.54).", "Static permittivity, with the ions free and the cell held: 15.1 along a, 18.6 along b and 15.5 along c, with a mean of 16.4. For a field straight across the layers it is 15.1. Of the 6.45 that the ions add to the mean, 2.75 comes from the vibration at 224 cm⁻¹ (kinetic energy 69% S and 31% Ge), 1.34 from that at 282 cm⁻¹ (73% S and 27% Ge) and 1.30 from that at 258 cm⁻¹ (71% S and 29% Ge). The lowest vibration that adds 0.1 or more is at 112 cm⁻¹ (74% Ge and 26% S), and adds 0.55. The polar vibrations' mean frequency, weighted by what each adds and taken over inverse squares, is 206 cm⁻¹.", "Optical vibrations at Γ, without the longitudinal shift, run from 40 to 340 cm⁻¹, and number 21. The lowest one's kinetic energy is 71% Ge and 29% S, and the highest one's 74% S and 26% Ge. With the field that a long polar wave brings, the polar vibrations reach 337 cm⁻¹ at most, so the highest frequency is still the 340 of one that isn't polar."], "on_the_method": {"caveats": ["In r²SCAN+D3, whose gaps are usually too narrow, the least direct gap is only 1.36 eV, so the index and the figures that follow from it may be too large.", "D3's coefficients change steeply with this crystal's size, which may have given it a false cell, energy, modulus or magnetic order."]}}, "run_times": {"this_calculation": ["Our DFT code, r²SCAN+D3 DFPT Γ-point phonons, permittivity and Born charges with their ground state (8 atoms, 120 k-points, 288-point k-mesh for the field's response in a reduced basis): 2.9 min on 16 vCPUs (Intel Xeon)."]}}